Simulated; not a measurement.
{"material": "amorphous SiO₂/largely crystalline HfO₂ with an oxide layer of 75% Gd and 25% Ba", "family": "dipole layers between amorphous silica and largely crystalline hafnia", "design": {"dopant": "Ba", "codopant": "Gd", "share": 75}, "added_cations_1e14_per_cm2": {"Ba": 1.81, "Gd": 5.44}, "method": "Learned potentials made this structure. NEP89 quenched the two films, and PET-MAD relaxed them, and then, with every mass set to 25 u, melted the middle of the stack at 5000 K, held it at 3200 K for 4.5 ps, cooled it to 1400 K in 9 ps and then to 100 K, and relaxed it. r²SCAN in VASP at 420 eV (PAW, Γ point, dipole correction) then relaxed it for up to 12 steps, towards 0.12 eV/Å. Atoms tagged 0 stayed where the potentials put them, and those tagged 2 moved as one body. A threshold shift is the vacuum step of a blank, which is the same stack with a layer of HfO₂, less this stack's. The learned potential is poor for open 4f shells, so it melted Y in place of Gd, and only the DFT relaxation tells the two apart. There Gd is trivalent, with its 4f electrons held in the core, so their levels are left out of the gap. Our DFT code has no PAW file of Eu, Gd or Yb with 4f in the core, so VASP calculated these cells. The undoped ones are our DFT code's.", "check_against_measurements": "This method missed its check: for six elements, differences between mean shifts were 0.32 V off, where 0.25 was allowed and predicting no change gives 0.44. That supports a large change's direction, and not its size. The other quantities are unchecked. No measured shift was compared for Ba. Measured with Gd alone, in other stacks: about −0.35 V from a cap of unknown dose, though +0.11 V without the gate's silicon overlayer (Caraveo-Frescas et al., Applied Physics Letters, 2012).", "limits": "There is no silicon channel, gate metal or fixed charge, and the layer was put at the interface by hand. The potentials have no explicit long-range electrostatics. PET-MAD's energies favour large dipoles more than r²SCAN's do, so it probably exaggerates differences between layers. The slab's free faces can set its gap. The melt's height is fixed by an assumed volume for each oxide, which the added thickness mostly repeats.", "note": "This is one small glass. Its step scatters from glass to glass by 0.6 to 1.2 V, depending on the layer, so only the mean of many is a prediction. A state's shares are of its weight inside VASP's PAW spheres, and another division would give other shares.", "zero_of_the_shifts": "The blank only adds HfO₂ to HfO₂, which should shift nothing, yet its vacuum step lies 0.26 ± 0.05 V from that of the stack with no layer, for an unknown cause. So the zero of these shifts is unsure by about that much, and those from the blank were mostly more negative than the measured ones.", "threshold_shift_of_all_cells_V": {"mean": -0.857, "standard_error": 0.074, "cells": 128, "mean_from_the_stack_with_no_layer": -0.592}, "r2SCAN": {"vacuum_step_hafnia_less_silica_eV": 0.225, "slab_gap_eV": 3.714, "highest_filled_state_shares": {"O": 0.95, "Si": 0.0, "Hf": 0.05, "Gd": 0.0, "Ba": 0.0}, "lowest_empty_state_shares": {"O": 0.5, "Si": 0.28, "Hf": 0.04, "Gd": 0.16, "Ba": 0.02}, "threshold_shift_V": -2.086, "largest_force_left_eV_per_angstrom": 0.571, "dopants": {"Ba": {"effective_coordination_number": 5.1, "oxygen_bond_angstrom": 2.671, "share_of_its_oxygens_on_Si": 0.22, "share_of_its_oxygens_on_Hf": 0.89}, "Gd": {"effective_coordination_number": 5.51, "oxygen_bond_angstrom": 2.308, "share_of_its_oxygens_on_Si": 0.46, "share_of_its_oxygens_on_Hf": 0.58}}, "Si_O_Si_bridges": 42, "oxygens_on_one_Si": 12, "O_O_bonds": 0}, "structure_from_the_learned_potentials": {"cell_angstrom": [10.5, 10.5, 29.0], "elements": "O O O O Si O Si O O O O O Si O O Si Si Si O Si Si O O O Si O Si O O Si O O O Si O O O O O Si Si O O Si O O O O O Si Si O O O O O O Si Si O Si O O O Si Si O O Si O O Si O Hf Hf O O O O O O O O O O O O Hf O O Hf Hf O O O Hf Hf O O Hf O Hf Hf O Hf Hf Hf Hf O O Hf O Hf O O O O O O O O O O Hf O O O O Hf Hf Hf Hf O O O O Hf O Hf O O Hf O O O Gd O O O Gd O Gd O Gd Gd O O Ba O O Ba Gd O", "tags": "0100111100100001010001101111000100100000111011001000101111110001101011012121122222111221122212221112111211211122221211112111212221121222222121111111111111111111111", "positions_angstrom": [[7.958, 3.794, 7.586], [5.9, 8.371, 10.0], [5.118, 6.359, 5.286], [9.864, 5.05, 6.035], [2.93, 9.637, 9.515], [0.886, 2.792, 9.748], [3.416, 4.933, 10.618], [5.541, 0.064, 11.833], [9.252, 0.925, 7.738], [0.346, 1.408, 5.605], [4.513, 4.11, 11.568], [6.62, 9.999, 7.6], [1.799, 3.466, 8.549], [5.679, 4.941, 7.375], [5.818, 0.955, 5.427], [7.854, 4.79, 16.167], [1.825, 1.175, 6.282], [4.719, 7.691, 10.923], [1.164, 7.209, 6.493], [4.845, 2.131, 5.978], [5.746, 4.946, 5.742], [6.313, 3.772, 9.641], [6.988, 5.055, 11.88], [1.703, 10.051, 6.288], [0.832, 1.358, 10.515], [5.096, 7.65, 12.466], [8.209, 6.133, 11.674], [0.685, 6.743, 13.162], [5.318, 7.782, 7.616], [0.31, 5.913, 7.067], [3.46, 8.271, 5.941], [1.94, 5.36, 11.25], [8.858, 8.914, 8.767], [5.643, 9.071, 8.549], [3.344, 8.695, 10.811], [2.117, 8.838, 8.366], [7.311, 4.863, 5.278], [4.976, 3.59, 5.226], [1.847, 2.175, 7.57], [2.095, 8.552, 6.768], [9.38, 7.453, 9.383], [2.646, 1.466, 13.777], [7.558, 0.572, 9.922], [9.296, 1.217, 6.108], [9.657, 5.295, 11.751], [3.143, 3.988, 9.316], [4.357, 10.012, 8.867], [9.771, 6.56, 8.092], [8.154, 6.717, 10.145], [6.4, 3.652, 8.059], [5.002, 7.804, 6.016], [8.697, 2.614, 5.532], [0.152, 7.36, 10.5], [8.28, 0.032, 5.559], [10.161, 0.357, 10.047], [7.987, 0.046, 12.495], [4.203, 6.304, 10.253], [8.882, 0.06, 9.084], [6.977, 0.779, 11.479], [8.013, 5.173, 17.756], [6.719, 10.214, 5.963], [3.318, 1.574, 5.704], [5.481, 2.404, 7.488], [0.673, 1.706, 12.08], [1.091, 1.037, 13.538], [8.514, 4.124, 6.09], [2.224, 0.43, 10.24], [6.064, 8.851, 5.338], [6.129, 3.817, 11.235], [8.216, 7.394, 12.706], [1.253, 4.799, 7.8], [0.553, 6.179, 11.637], [6.388, 2.402, 21.95], [9.081, 9.412, 19.47], [7.853, 2.4, 23.343], [7.754, 4.13, 19.93], [2.568, 0.631, 20.008], [1.135, 5.902, 21.954], [1.135, 9.407, 21.95], [1.138, 2.406, 21.96], [9.111, 9.416, 21.753], [3.899, 7.656, 23.709], [7.825, 0.578, 19.829], [5.509, 0.622, 16.436], [10.295, 7.723, 15.72], [6.705, 4.148, 23.772], [3.862, 9.417, 21.754], [1.258, 0.654, 18.545], [5.332, 9.33, 18.282], [3.897, 4.154, 23.72], [5.275, 7.651, 22.244], [7.857, 5.899, 23.342], [10.308, 4.072, 19.909], [1.46, 7.655, 23.762], [9.113, 2.403, 21.761], [5.269, 0.653, 22.242], [6.315, 4.12, 18.466], [8.055, 10.108, 17.473], [3.21, 7.738, 16.154], [0.019, 0.655, 22.245], [5.053, 0.703, 20.057], [8.142, 8.207, 16.469], [3.837, 9.336, 19.629], [6.71, 7.65, 23.768], [3.909, 6.024, 19.622], [6.324, 0.672, 18.334], [7.858, 9.404, 23.339], [3.679, 2.448, 19.666], [10.347, 0.699, 20.084], [5.001, 7.657, 20.219], [2.607, 5.902, 23.339], [6.384, 9.402, 21.954], [2.606, 2.404, 23.348], [9.145, 4.154, 23.716], [10.298, 2.201, 17.931], [1.453, 0.652, 23.772], [10.117, 7.661, 20.17], [2.372, 2.298, 17.984], [0.163, 5.902, 18.037], [8.294, 7.706, 18.504], [9.144, 0.652, 23.718], [7.622, 2.359, 17.935], [5.019, 4.136, 20.16], [9.166, 5.939, 19.447], [6.702, 0.653, 23.768], [4.586, 9.677, 14.378], [3.895, 0.655, 23.716], [1.457, 4.156, 23.774], [0.022, 7.655, 22.24], [8.881, 2.399, 19.639], [4.534, 9.287, 16.373], [0.021, 4.152, 22.248], [5.0, 5.618, 18.019], [9.112, 5.905, 21.756], [9.149, 7.656, 23.71], [3.865, 5.9, 21.756], [2.606, 9.407, 23.338], [3.862, 2.407, 21.762], [5.269, 4.149, 22.248], [9.037, 3.782, 15.662], [6.386, 5.898, 21.957], [1.066, 4.023, 18.105], [2.667, 7.6, 19.23], [0.061, 1.265, 14.746], [1.237, 9.92, 13.189], [1.42, 7.874, 17.43], [6.689, 2.394, 11.768], [2.773, 9.895, 17.702], [8.38, 9.436, 14.889], [9.983, 8.68, 13.64], [6.351, 4.181, 16.106], [6.61, 9.075, 13.479], [2.575, 4.388, 19.375], [8.977, 1.505, 16.207], [10.484, 5.588, 15.121], [0.092, 9.549, 18.076], [1.573, 4.574, 16.216], [4.726, 6.09, 15.152], [5.079, 2.477, 18.226], [8.189, 6.202, 15.428], [3.923, 2.465, 15.833], [3.524, 10.209, 12.686], [6.198, 8.11, 15.855]]}, "structure_after_r2SCAN": {"cell_angstrom": [10.5, 10.5, 29.0], "elements": "O O O O Si O Si O O O O O Si O O Si Si Si O Si Si O O O Si O Si O O Si O O O Si O O O O O Si Si O O Si O O O O O Si Si O O O O O O Si Si O Si O O O Si Si O O Si O O Si O Hf Hf O O O O O O O O O O O O Hf O O Hf Hf O O O Hf Hf O O Hf O Hf Hf O Hf Hf Hf Hf O O Hf O Hf O O O O O O O O O O Hf O O O O Hf Hf Hf Hf O O O O Hf O Hf O O Hf O O O Gd O O O Gd O Gd O Gd Gd O O Ba O O Ba Gd O", "tags": "0100111100100001010001101111000100100000111011001000101111110001101011012121122222111221122212221112111211211122221211112111212221121222222121111111111111111111111", "positions_angstrom": [[7.958, 3.794, 7.586], [5.935, 8.365, 9.979], [5.118, 6.359, 5.286], [9.864, 5.05, 6.035], [2.932, 9.634, 9.5], [0.897, 2.796, 9.745], [3.464, 4.9, 10.538], [5.679, 0.09, 11.768], [9.252, 0.925, 7.738], [0.346, 1.408, 5.605], [4.534, 4.102, 11.537], [6.62, 9.999, 7.6], [1.799, 3.466, 8.549], [5.679, 4.941, 7.375], [5.818, 0.955, 5.427], [8.203, 4.403, 15.763], [1.825, 1.175, 6.282], [4.747, 7.665, 10.875], [1.164, 7.209, 6.493], [4.845, 2.131, 5.978], [5.746, 4.946, 5.742], [6.339, 3.779, 9.636], [6.992, 5.116, 11.874], [1.703, 10.051, 6.288], [0.884, 1.342, 10.491], [5.067, 7.751, 12.431], [8.26, 6.142, 11.628], [0.862, 6.621, 13.033], [5.318, 7.782, 7.616], [0.31, 5.913, 7.067], [3.46, 8.271, 5.941], [1.962, 5.305, 11.066], [8.858, 8.914, 8.767], [5.643, 9.071, 8.549], [3.35, 8.611, 10.711], [2.117, 8.838, 8.366], [7.311, 4.863, 5.278], [4.976, 3.59, 5.226], [1.847, 2.175, 7.57], [2.095, 8.552, 6.768], [9.379, 7.454, 9.37], [2.688, 1.297, 13.668], [7.683, 0.611, 9.994], [9.296, 1.217, 6.108], [9.686, 5.274, 11.652], [3.201, 3.944, 9.24], [4.357, 10.012, 8.867], [9.771, 6.56, 8.092], [8.148, 6.688, 10.086], [6.4, 3.652, 8.059], [5.002, 7.804, 6.016], [8.697, 2.614, 5.532], [0.166, 7.35, 10.454], [8.28, 0.032, 5.559], [10.267, 0.3, 9.98], [8.06, 0.306, 12.681], [4.29, 6.257, 10.212], [8.933, 0.056, 9.092], [7.081, 0.878, 11.534], [8.401, 4.774, 17.352], [6.719, 10.214, 5.963], [3.318, 1.574, 5.704], [5.481, 2.404, 7.488], [0.685, 1.683, 12.049], [1.175, 0.798, 13.36], [8.514, 4.124, 6.09], [2.289, 0.462, 10.19], [6.064, 8.851, 5.338], [6.159, 3.863, 11.224], [8.31, 7.442, 12.59], [1.253, 4.799, 7.8], [0.605, 6.124, 11.526], [6.834, 2.054, 21.542], [9.523, 9.046, 19.119], [8.298, 2.052, 22.935], [8.208, 3.805, 19.542], [2.968, 0.318, 19.604], [1.58, 5.555, 21.546], [1.581, 9.059, 21.542], [1.583, 2.058, 21.552], [9.556, 9.068, 21.345], [4.345, 7.308, 23.301], [8.255, 0.257, 19.524], [6.558, 0.299, 15.972], [10.448, 7.46, 15.548], [7.151, 3.8, 23.364], [4.308, 9.069, 21.346], [1.63, 0.355, 18.148], [5.691, 9.064, 17.9], [4.343, 3.806, 23.312], [5.721, 7.303, 21.836], [8.303, 5.552, 22.934], [10.765, 3.767, 19.532], [1.906, 7.307, 23.354], [9.559, 2.056, 21.353], [5.715, 0.305, 21.834], [6.752, 3.713, 18.103], [8.51, 9.632, 17.317], [3.571, 7.38, 15.829], [0.465, 0.308, 21.837], [5.461, 0.334, 19.705], [8.405, 7.787, 16.226], [4.226, 9.011, 19.284], [7.156, 7.303, 23.36], [4.375, 5.67, 19.239], [6.809, 0.294, 18.076], [8.303, 9.056, 22.931], [4.093, 2.094, 19.272], [10.767, 0.351, 19.702], [5.443, 7.325, 19.804], [3.053, 5.555, 22.931], [6.83, 9.054, 21.546], [3.052, 2.056, 22.94], [9.59, 3.807, 23.308], [10.751, 1.911, 17.626], [1.899, 0.305, 23.364], [10.583, 7.272, 19.732], [2.828, 1.946, 17.573], [0.498, 5.478, 17.54], [8.651, 7.28, 18.203], [9.59, 0.304, 23.31], [8.049, 1.987, 17.643], [5.463, 3.779, 19.754], [9.562, 5.528, 19.068], [7.148, 0.305, 23.36], [4.667, 9.855, 14.394], [4.341, 0.308, 23.308], [1.902, 3.809, 23.366], [0.468, 7.308, 21.832], [9.371, 2.051, 19.245], [4.777, 8.902, 16.119], [0.467, 3.804, 21.84], [5.463, 5.25, 17.623], [9.558, 5.558, 21.348], [9.595, 7.309, 23.302], [4.31, 5.552, 21.348], [3.052, 9.059, 22.93], [4.308, 2.06, 21.354], [5.715, 3.801, 21.84], [9.404, 3.474, 15.201], [6.832, 5.551, 21.549], [1.519, 3.631, 17.709], [3.115, 7.242, 18.888], [0.101, 0.582, 14.525], [1.417, 9.766, 12.747], [1.737, 7.472, 17.199], [6.727, 2.475, 11.8], [3.18, 9.57, 17.345], [8.573, 9.21, 14.784], [10.247, 8.564, 13.576], [6.747, 3.679, 15.73], [6.761, 9.109, 13.493], [3.034, 4.039, 18.962], [8.716, 0.924, 15.659], [10.829, 5.252, 14.967], [0.551, 9.193, 17.783], [2.05, 4.245, 15.855], [5.126, 5.677, 14.902], [5.511, 2.047, 17.851], [8.374, 5.879, 15.092], [4.512, 1.955, 15.449], [3.668, 10.078, 12.562], [6.431, 7.832, 15.484]]}, "run_times": ["melt and quench of 2 cells with the learned potential PET-MAD, 64 runs (163 atoms): 2,073 to 5,103 s each on 4 vCPUs (AMD EPYC, Intel Xeon).", "r²SCAN relaxation in VASP, 128 runs (163 atoms): 1,079 to 4,768 s each on 16 vCPUs (AMD EPYC, Intel Xeon).", "HSE06 single point in VASP, 4 runs (163 atoms): 1,829 to 2,457 s each on 16 vCPUs (AMD EPYC, Intel Xeon)."]}